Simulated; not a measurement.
{"kind": "the pinning of a ferroelectric domain wall by a point defect", "material": "HfO₂", "phase": "the polar orthorhombic phase (Pca2₁), with its long axis a, its polar and spacer layers of oxygen stacked along b, and its polar axis c. Its non-polar parent is taken as the cubic fluorite", "condition": "on its own relaxed lattice", "wall": "180° wall on (100), with the tetragonal pattern reversed and the polar layers in register", "domains": "B is A under the operation (a,b,−c) about a cation's site of the cubic fluorite. The tetragonal pattern is the oxygen columns' alternating shift along a.", "route": "As the wall moves, the threefold oxygens pass through the cations' plane, into the next tetrahedron along c.", "defect": "La in place of Hf paired with a vacancy of O, with a charge of +1", "site": "at (0, 0, 0) and (0.25, −0.25, −0.25) of the non-polar parent's cell. The oxygen's site has 3 cation neighbours in A and 3 in B", "method": "Plane-wave PAW DFT at 0 K, with no applied field and no zero-point energy, in our DFT code, whose builds are named with the runs below. The main method is r²SCAN+rVV10, on whose forces the structures were relaxed. The periodic cell has 192 sites and two walls, and is 42 Å long. Its vectors are held at the clean cell's, midway through a step. The defect repeats every 7.1 Å along the wall, one to 51 Å², and every energy is for that area. A uniform background balances its charge, with no correction. Its images make a charged sheet, whose field can attract a wall that is more polarisable than a domain. One wall was put at 6 places, 2.6 Å apart. At each, the defect began on its own site, wherever the switching had carried that, and its diffusion wasn't searched. Deep in a domain the defect lies 11.1 Å or more from either wall. Each time DFT relaxed it, the learned potential PET-MAD then relaxed 11 shaken copies, and DFT tried the lowest other forms that it found, and those from the wall's other places, if any. PET-MAD also relaxed up to 29 starts each time with one nearby oxygen moved by about 1 Å. DFT tried up to three low forms from those, and any like forms from the other places, short of a hop, which lowered none of the structures. Switching carries one part of the defect along, and a wall that leaves it behind wasn't calculated. A wall's stated distance leaves out any slide or lean of under a fifth of a step. At its lowest place, the host's moves and any empty site count from a clean cell whose wall lies only about there, which can shift them by 0.1 Å or more. A climbing elastic band joins each place to the next. It began on the clean wall's path, and on another too where PET-MAD found a lower one from other orders of the moving rows. The values in r²SCAN, PBEsol, LDA and HSE06 are single points on the main method's structures, stretched to each one's own lattice, which tend to agree better than separate relaxations would. Our DFT code's energies are on a shifted 2×2×1 k-mesh, at a cutoff of 540 eV (510 in HSE06). Its search for lower electronic states was on for each of those points, which were closed shells, without spin.", "numerical_checks": "For 55 cases in AlN, GaN and ZnO, a cell of 1.5 or 2 times the area, with longer columns, changed 54 bindings by 0.012 eV on average (7% of their mean size, and 0.15 eV at most, though some under 0.04 eV rose by half or more), and one by 0.22 eV, or 46% (GaN's N vacancy with a charge of +3, which took another form in the wider cell). But the barrier through the defect, less the clean wall's, fell in 46 of the 47 that have one, on average by about 100% of its mean size, and in nine enough to change its sign. For three defects in PbTiO₃, at 2.25 times the area, those two changes were 27% and 87%. For six at HfO₂'s Pbca wall, at twice the area, they were 7% and 104%, and for a charged vacancy the second changed sign. At another of HfO₂'s (010) walls three bindings fell by 8 to 38%, most for a charged vacancy that had held the wall partway through a step. So barriers, and such bindings, hold only for the cell that is named. Other walls of fluorites, and the niobates, hadn't been compared so. In 16 cases VASP's bindings on the same structures differed by 4% on average. Three times as many shaken copies changed none of 15 defects in AlN, HfO₂ and PbTiO₃ by over 1 meV, but shakes can miss a lower form altogether. Only fluorites can have had such starts, and the method says if they did. ", "series": ["The 180° wall on (100), with the tetragonal pattern reversed and the polar layers in register, moving so that the threefold oxygens pass through the cations' plane, into the next tetrahedron along c, in HfO₂, on its own relaxed lattice, with a defect at (0, 0, 0) and (0.25, −0.25, −0.25) of the non-polar parent's cell, in a supercell of 192 sites, changing the defect", "The 180° wall on (100), with the tetragonal pattern reversed and the polar layers in register, moving so that the threefold oxygens pass through the cations' plane, into the next tetrahedron along c, with La in place of a cation paired with a vacancy of O, with a charge of +1, at (0, 0, 0) and (0.25, −0.25, −0.25) of the non-polar parent's cell, in a supercell of 192 sites, changing the crystal"], "lab_check": "No measured wall energy, barrier or binding energy was found for HfO₂ or ZrO₂, so these values are unchecked. Of the first twelve 180° walls calculated in Hf₀.₅Zr₀.₅O₂, the main method's lowest is the one that is locally Pbca, which is the one that has been imaged (PMC8814215). That is a weak test, since earlier calculations agree. A preprint's line scans find more La at two of HfO₂'s walls than in the domains (arXiv:2603.15041), and our mark, set beforehand, was that La paired with a vacancy binds by over 0.05 eV at more than half of the walls. It does so at four of the six that were calculated, one of them by only 0.07 eV, and the other two give no binding, since the vacancy hops. That too is weak, as it tests only a sign, and our rule for telling a hop was settled after those runs.", "doubts": ["Some of these results are doubtful; see the notes after them."], "frame": "The wall lies in the xy plane, with the domain A above it and B below, and a step moves it upwards, so that B grows. From the non-polar parent, A's cations are shifted against its anions towards +x, and B's towards −x, and at a 90° wall both towards +z as well. A row is a line of atoms along x.", "meanings": "The binding energy is how far the lowest of the wall's places lies below the defect deep in the domain that it prefers. It's about zero or negative for a defect that repels the wall. It's counted from the named site, and another may be far lower even in a domain. The highest climb is the largest rise from any place to a later one as the wall passes, where steps beyond those calculated are taken to have the clean barrier.", "binding_energy_eV": {"r²SCAN+rVV10": 0.908, "r²SCAN": 0.956, "PBEsol": 0.89, "LDA": 0.871, "HSE06": 1.021}, "energy_deep_in_B_less_that_deep_in_A_eV": {"r²SCAN+rVV10": 0.251, "r²SCAN": 0.225, "PBEsol": 0.208, "LDA": 0.233, "HSE06": 0.169}, "clean_wall's_barrier_eV": {"r²SCAN+rVV10": 0.097, "r²SCAN": 0.09, "PBEsol": 0.103, "LDA": 0.124, "HSE06": 0.097}, "highest_climb_to_pass_the_defect_upwards_and_downwards_eV": {"r²SCAN+rVV10": [1.416, 1.079], "r²SCAN": [1.403, 1.11], "PBEsol": [1.315, 1.057], "LDA": [1.361, 1.067], "HSE06": [1.417, 1.179]}, "agreement": "The methods agree on the sign of the defect's binding energy to the wall, and span 15% of the largest value. The methods agree on the sign of the highest climb to pass the defect, in the harder direction, less the clean wall's barrier, and span 8% of the largest value.", "as_the_wall_passes": {"states": ["defect deep in A", "wall 7.2 Å below the pair's middle", "top of band 1", "wall 2.2 Å below the pair's middle", "top of band 2", "wall 0.9 Å below the pair's middle", "top of band 3", "wall 3.3 Å above the pair's middle", "top of band 4", "wall 5.9 Å above the pair's middle", "defect deep in B"], "energies_eV": {"r²SCAN+rVV10": [0.0, 0.066, 0.171, -0.603, -0.335, -0.908, 0.509, 0.38, 0.452, 0.274, 0.251], "r²SCAN": [0.0, 0.064, 0.153, -0.629, -0.368, -0.956, 0.447, 0.356, 0.42, 0.243, 0.225], "PBEsol": [0.0, 0.063, 0.167, -0.609, -0.324, -0.89, 0.425, 0.312, 0.387, 0.224, 0.208], "LDA": [0.0, 0.067, 0.196, -0.623, -0.316, -0.871, 0.49, 0.343, 0.432, 0.263, 0.233], "HSE06": [0.0, 0.066, 0.158, -0.674, -0.393, -1.021, 0.394, 0.328, 0.396, 0.202, 0.169]}}, "in_r²SCAN+rVV10": {"clean_wall_energy_mJ_per_m2": 268, "single_domain": {"lattice_Å": {"a": 5.231, "b": 5.018, "c": 5.043}, "change_of_polarisation_as_the_wall_passes_by_Berry_phases_µC_per_cm2": 136.1}, "deep_in_A": {"La in place of Hf": {"distances_to_the_nearest_counter_ions_Å": [2.18, 2.28, 2.33, 2.4, 2.41, 2.43, 2.69, 3.45], "Bader_charge": 2.12}, "a vacancy of O": {"distances_of_the_nearest_counter_ions_from_the_empty_site_Å": [2.04, 2.29, 2.4, 3.27]}, "from_the_first_part_to_the_second_Å": [-1.78, 0.78, 0.62], "furthest_move_of_a_host_atom": "O, by 0.41 Å"}, "deep_in_B": {"La in place of Hf": {"distances_to_the_nearest_counter_ions_Å": [2.22, 2.33, 2.34, 2.38, 2.41, 2.42, 2.5, 2.92], "Bader_charge": 2.14}, "a vacancy of O": {"distances_of_the_nearest_counter_ions_from_the_empty_site_Å": [2.19, 2.25, 2.38, 3.25]}, "from_the_first_part_to_the_second_Å": [-3.25, 0.9, 0.61], "furthest_move_of_a_host_atom": "O, by 0.66 Å"}, "at_the_lowest_of_the_wall's_places": {"La in place of Hf": {"distances_to_the_nearest_counter_ions_Å": [2.18, 2.25, 2.28, 2.42, 2.49, 2.49, 2.73, 2.85], "Bader_charge": 2.12}, "a vacancy of O": {"distances_of_the_nearest_counter_ions_from_the_empty_site_Å": [2.25, 2.31, 2.59, 3.01]}, "from_the_first_part_to_the_second_Å": [-2.44, 0.64, 0.55], "furthest_move_of_a_host_atom": "O, by 0.52 Å"}}, "from_the_last_filled_level_to_the_first_empty_one_on_the_k-mesh_deep_in_A_deep_in_B_and_at_the_lowest_place_eV": {"about": "The charged sheet bends the bands across this cell, which can narrow these by 1 eV or more, and in a squat cell its images can widen them. So they're neither the crystal's gap nor a lone defect's level.", "r²SCAN+rVV10": [2.96, 3.48, 3.51], "HSE06": [3.98, 4.53, 4.55], "with_the_walls_and_no_defect": {"r²SCAN+rVV10": 4.75, "HSE06": 5.88}}, "structure_in_r²SCAN+rVV10": {"about": "The atoms within 3.9 Å of the first-named part of the defect at the lowest of the wall's places, in Å from it.", "atoms": ["La 0.000 0.000 0.000", "O -0.947 1.852 -0.662", "O 1.180 -1.134 -1.537", "O 0.461 0.700 2.122", "O -1.468 -1.383 1.341", "O 1.186 -1.777 1.281", "O -1.481 -1.264 -1.559", "O 2.590 0.628 0.575", "O 1.584 1.508 -1.826", "Hf 2.361 -2.261 -0.340", "Hf 2.297 -0.243 2.473", "O -0.562 -3.322 -0.660", "O -0.803 0.841 -3.278", "Hf 2.504 2.524 -0.215", "Hf -2.540 -2.493 -0.215", "Hf -0.111 -2.498 -2.570", "Hf -0.162 2.607 -2.504", "O 1.119 3.258 1.236", "Hf -0.199 2.435 2.761", "Hf -0.154 -2.541 2.728", "Hf 2.338 -0.099 -2.954", "Hf -2.798 -0.350 2.545", "Hf -2.682 2.757 -0.340"]}, "notes_on_the_results": {"doubts": ["From 2 of its places all or part of the flat wall leant or moved, as it relaxed or in the search for lower forms.", "At its lowest place the wall is partway through a step. Holding it there costs more for a larger area, so the binding depends on the defects' spacing."]}, "run_times": ["r²SCAN+rVV10 relaxation of the unit cell in our DFT code, with starts or steps proposed by the learned potential PET-MAD, and its Berry phases (12 atoms): 73 s on 8 vCPUs (AMD EPYC).", "r²SCAN+rVV10 relaxations and elastic bands of a clean wall in our DFT code, with starts or steps proposed by the learned potential PET-MAD (96 atoms): 1,931 s on 8 vCPUs (AMD EPYC).", "r²SCAN+rVV10 single points in our DFT code, with a search for lower electronic states (96 atoms): 954 s on 8 vCPUs (AMD EPYC).", "r²SCAN+rVV10 relaxations and elastic bands of the clean wall in the defect's cell, in our DFT code, with starts or steps proposed by the learned potential PET-MAD (192 atoms): 2,864 s on 32 vCPUs (AMD EPYC).", "r²SCAN+rVV10 relaxations of the defect with the wall at one place, in our DFT code, with starts or steps proposed by the learned potential PET-MAD, 8 runs (191 atoms): 314 to 1,009 s each on 16 vCPUs (AMD EPYC).", "r²SCAN+rVV10 relaxations in our DFT code, where the defect's forms at the wall's places differed, from each other's (191 atoms): 2,534 s on 16 vCPUs (AMD EPYC).", "a search by the learned potential PET-MAD for forms of the defect with one anion moved far, and r²SCAN+rVV10 relaxations in our DFT code of any low ones, 8 runs (191 atoms): 316 to 1,480 s each on 16 vCPUs (AMD EPYC, Intel Xeon).", "r²SCAN+rVV10 elastic bands of one step of the wall, in our DFT code, with starts or steps proposed by the learned potential PET-MAD, 4 runs (191 atoms): 1,956 to 3,469 s each on 16 vCPUs (AMD EPYC, Intel Xeon).", "r²SCAN+rVV10 single points in our DFT code, with a search for lower electronic states, 2 runs (191 to 192 atoms): 1,357 to 5,042 s each on 16 vCPUs (AMD EPYC, AMD EPYC 9755).", "r²SCAN relaxation of the unit cell in our DFT code, with starts or steps proposed by the learned potential PET-MAD, and its Berry phases (12 atoms): 61 s on 8 vCPUs (AMD EPYC).", "r²SCAN single points in our DFT code, with a search for lower electronic states, 2 runs (191 to 192 atoms): 1,471 to 1,913 s each on 16 vCPUs (AMD EPYC, AMD EPYC 9R45).", "PBEsol relaxation of the unit cell in our DFT code, with starts or steps proposed by the learned potential PET-MAD, and its Berry phases (12 atoms): 63 s on 8 vCPUs (AMD EPYC).", "PBEsol single points in our DFT code, with a search for lower electronic states, 2 runs (191 to 192 atoms): 311 to 547 s each on 16 vCPUs (AMD EPYC, AMD EPYC 9R45).", "LDA relaxation of the unit cell in our DFT code, with starts or steps proposed by the learned potential PET-MAD, and its Berry phases (12 atoms): 55 s on 8 vCPUs (AMD EPYC).", "LDA single points in our DFT code, with a search for lower electronic states, 2 runs (191 to 192 atoms): 309 to 1,370 s each on 16 vCPUs (AMD EPYC, AMD EPYC 9755).", "HSE06 relaxation of the unit cell in our DFT code, with starts or steps proposed by the learned potential PET-MAD (12 atoms): 63 s on 8 vCPUs (AMD EPYC).", "HSE06 single points in our DFT code, with a search for lower electronic states (192 atoms): 183 s on one H200.", "HSE06 single points in our DFT code, with a search for lower electronic states (191 atoms): 308 s on one H100."]}